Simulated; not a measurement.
{"formula": "Sc4Co2RuSn", "space_group": "R-3m", "property": "magnetic moments under pressure", "method": {"name": "r²SCAN, from cells of slightly less and more volume with the shape and atoms relaxed, at 0 K", "program": "dft", "known_error": "In our tests of r²SCAN on three strongly magnetic metals, the net moment's fall with pressure was within 12% of the measured one in two of them, but three times too small in YFe₂, and in 29 crystals whose d ln m/d ln V was 1 or more, another meta-GGA found no magnetic order in half, and typically differed by a factor of two in the rest."}, "notes": ["The values leave out spin–orbit coupling.", "The remaining notes are on the crystal's structure and ground state.", "r²SCAN puts the magnetic metals Cr, Fe and Co too low in energy beside many of their compounds, so one that has been made can seem unstable, most of all where that element is among its competing phases.", "r²SCAN can give a metal moments that are too large, or that the real one lacks, and can choose the wrong order."], "values": {"log_moment_slope_with_log_volume": 1.01, "hydrostatic_bulk_modulus_GPa": 99.6}, "structure": {"cell": {"a": 4.645, "c": 22.868}, "sites": [["Sc", "6c", 0, 0, 0.1153], ["Sc", "6c", 0, 0, 0.3681], ["Co", "6c", 0, 0, 0.2482], ["Ru", "3a", 0, 0, 0], ["Sn", "3b", 0, 0, 0.5]], "relaxed_in": "r²SCAN", "starting_structure": "a calculated one from the Alexandria database"}, "ground_state": {"method": "r²SCAN", "program": "dft", "energy_above_hull_meV_per_atom": 31, "magnetic_order": "antiferromagnetic"}, "notes_on_the_results": {"notes": ["With 2% less and more volume (steps of 0.02 in ln V), and the shape and atoms relaxed, in the same magnetic order, the pressure changes by +2.08 and −1.91 GPa, which is a bulk modulus of 99.6 GPa. Each 1% of volume changes a by 0.33% and c by 0.34%.", "The integral of the spin density's size, which is 0.67 μB per atom, changes by −2.06% when squeezed and by +1.96% when stretched, so d ln m/d ln V is 1.01."]}, "run_times": {"this_property": ["r²SCAN relaxation in a fixed cell, 5 runs (16 atoms, 392 k-points, spin-polarised): from 28 s (3 steps) to 62 s (4 steps) on 16 vCPUs (Intel Xeon), summing to 3.8 min."]}}